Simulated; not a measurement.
{"formula": "Ba3In2P4", "space_group": "Pnnm", "property": "orbital make-up of the electronic states", "method": {"name": "r²SCAN+rVV10, with Löwdin's projections of the states", "program": "our DFT code", "known_error": "In our tests on 61 crystals, our DFT code and VASP agreed within 0.05 eV on a centre and 1 point on a share nine times in ten, but another choice of orbitals often changes a share by 10 to 60% of itself, and typically moves a centre by 0.1 eV, or by 0.3 for an early metal's d and 0.7 for a metal's p."}, "notes": ["Our DFT code projects the states on free atoms' orbitals, made orthogonal by Löwdin's method, and our own script averages over energy, so counts and shares are approximate.", "A shell's centre is the mean energy of the middle 80% of its filled states, over all its element's atoms, and its marks are the means around their 10% and 90% points. Its count includes its share of the bonds, so a formally empty shell has one too.", "Energies are from the valence-band top, and states are counted down to −17 eV. A shell may have gaps between its marks, so its centre is a mean and needn't be a level. Weight in a distant band can pull a mark far out, and the centre too.", "The shares of the highest filled and the lowest empty state are means over any states that are degenerate with them. Those within 0.3 eV can differ, since a flatter band nearby can outweigh that state.", "The rest of the states lies in shells that aren't named, such as most elements' outer s, or in no orbital, as between the atoms. Most metals' empty p shells aren't projected on, so their neighbours' counts and shares take in part of that weight.", "The empty d shell of Ba is projected on for the shares, and not for the counts.", "The d shell of Ba is wide enough to take in part of the neighbours' states, so its weight in the filled states can be too high.", "These states are calculated without spin–orbit coupling, which would split Ba 5p and In 5p."], "caution": "The crystal's structure or ground state is in some doubt; see the notes after the results.", "values": {"filled_shells": {"Ba 5p": {"electrons_per_atom": 6.0, "centre_eV": -13.03, "lower_mark_eV": -13.4, "upper_mark_eV": -12.0}, "In 5s": {"electrons_per_atom": 1.1, "centre_eV": -5.93, "lower_mark_eV": -10.2, "upper_mark_eV": -4.1}, "In 5p": {"electrons_per_atom": 1.9, "centre_eV": null, "lower_mark_eV": null, "upper_mark_eV": -1.5}, "P 3p": {"electrons_per_atom": 4.4, "centre_eV": -1.67, "lower_mark_eV": -4.4, "upper_mark_eV": -0.6}}, "shares_within_0.3_eV_of_the_valence_band_top_percent": {"P 3p": 85, "Ba 5d": 10, "In 5p": 1, "the rest": 4}, "shares_within_0.3_eV_of_the_conduction_band_bottom_percent": {"Ba 5d": 35, "P 3p": 22, "In 5s": 17, "In 5p": 8, "the rest": 18}, "shares_of_the_highest_filled_state_percent": {"P 3p": 92, "Ba 5d": 4, "the rest": 4}, "shares_of_the_lowest_empty_state_percent": {"In 5s": 21, "Ba 5d": 21, "P 3p": 12, "In 5p": 7, "the rest": 39}}, "structure": {"cell": {"a": 7.395, "b": 16.759, "c": 4.386}, "sites": [["Ba", "2a", 0, 0, 0], ["Ba", "4g", 0.3101, 0.2028, 0], ["In", "4g", 0.1268, 0.4179, 0], ["P", "4g", 0.2221, 0.5664, 0], ["P", "4g", 0.2604, 0.8399, 0]], "relaxed_in": "r²SCAN+rVV10", "starting_structure": "a guess, made by putting other elements into another crystal's structure, and relaxing or resizing it with learned potentials"}, "ground_state": {"method": "r²SCAN+rVV10", "program": "our DFT code", "energy_above_hull_meV_per_atom": 11, "magnetic_order": "none"}, "notes_on_the_results": {"notes": ["Part of In 5p lies far down, among the s bands, which pull its lower mark down to −10.5 eV, and can pull its centre too, which comes out at −4.27 eV, so neither is given as a value.", "The highest energy at which Ba 5p holds most of the states is −12.58 eV, and the next band begins 1.90 eV above that.", "The remaining notes are on the crystal's structure and ground state.", "The crystal lies 11 meV per atom above another structure of this formula, one from the Materials Project in space group C2/c.", "At its size, the gap in r²SCAN+rVV10 is typically 20 to 40% too narrow, by our tests, and can be under half the real one."]}, "run_times": {"this_property": ["Our DFT code, r²SCAN+rVV10 single point with density of states, 2 runs (18 atoms, 84 k-points, 416-point k-mesh for the density of states): 51 to 56 s each on 16 vCPUs (AMD EPYC).", "Of these, the runs added for the analysis of the shells (methods run: r²SCAN+rVV10) used 15 vCPU-minutes.", "Of these, the runs added for the analysis of the band edges (methods run: r²SCAN+rVV10) used 14 vCPU-minutes.", "A calculation may also rest on runs that weren't added for it."]}}